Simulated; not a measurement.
{"formula": "TiV2O6", "space_group": "C2/m", "property": "orbital make-up of the electronic states", "method": {"name": "r²SCAN+U (U = 1.4 eV on Ti and 1 eV on V), with Löwdin's projections of the states", "program": "our DFT code", "known_error": "In our tests on eleven compounds of Cr to Ni, VASP's U, which acts on other orbitals than our DFT code's, gave the d states 1 to 9 points more of the valence edge, in one made the lowest empty state another band's, and moved the d states' centre up by up to 0.4 eV and the anion's p down by up to 0.6 in the five where those were compared, while another choice of orbitals often changes a share by 10 to 60% of itself."}, "notes": ["Our DFT code projects the states on free atoms' orbitals, made orthogonal by Löwdin's method, and our own script averages over energy, so counts and shares are approximate.", "A shell's centre is the mean energy of the middle 80% of its filled states, over all its element's atoms, and its marks are the means around their 10% and 90% points. Its count includes its share of the bonds, so a formally empty shell has one too.", "What a shell has below the lowest energy that is counted, as in the 2s bands of N, O and F, is left out, so its count can be short.", "Energies are from the valence-band top, and states are counted down to −12 eV. A shell may have gaps between its marks, so its centre is a mean and needn't be a level. Weight in a distant band can pull a mark far out, and the centre too.", "The U lowers the filled states of the shell that it acts on and raises the empty ones, so these figures depend on its size.", "The shares of the highest filled and the lowest empty state are means over any states that are degenerate with them. Those within 0.3 eV can differ, since a flatter band nearby can outweigh that state.", "The rest of the states lies in shells that aren't named, such as most elements' outer s, or in no orbital, as between the atoms. Most metals' empty p shells aren't projected on, so their neighbours' counts and shares take in part of that weight.", "The remaining notes are on the crystal's structure and ground state.", "r²SCAN+U can choose the wrong magnetic order, or give one to a crystal that really has none.", "A U can give moments to a compound with one d electron that really has none, as it does the metal SrVO₃, and VO₂, whose ions really pair."], "caution": "The crystal's structure or ground state is in some doubt; see the notes after the results.", "values": {"filled_shells": {"Ti 3d": {"electrons_per_atom": 1.8, "centre_eV": -4.98, "lower_mark_eV": -6.3, "upper_mark_eV": -2.9}, "V 3d": {"electrons_per_atom": 3.0, "centre_eV": -3.99, "lower_mark_eV": -6.3, "upper_mark_eV": -0.3}, "O 2p": {"electrons_per_atom": 4.9, "centre_eV": -4.32, "lower_mark_eV": -6.2, "upper_mark_eV": -2.4}}, "shares_within_0.3_eV_of_the_valence_band_top_percent": {"V 3d": 70, "O 2p": 26, "Ti 3d": 2, "the rest": 2}, "shares_within_0.3_eV_of_the_conduction_band_bottom_percent": {"Ti 3d": 50, "V 3d": 41, "O 2p": 8, "the rest": 1}, "shares_of_the_highest_filled_state_percent": {"V 3d": 68, "O 2p": 29, "Ti 3d": 1, "the rest": 2}, "shares_of_the_lowest_empty_state_percent": {"Ti 3d": 55, "V 3d": 39, "O 2p": 5, "the rest": 1}}, "structure": {"cell": {"a": 10.1, "b": 3.178, "c": 7.053, "beta": 93.46}, "sites": [["Ti", "2a", 0, 0, 0], ["V", "4i", 0.2683, 0, 0.682], ["O", "4i", 0.1384, 0, 0.819], ["O", "4i", 0.1728, 0, 0.4217], ["O", "4i", 0.4142, 0, 0.8699]], "relaxed_in": "r²SCAN+U (U = 1.4 eV on Ti and 1 eV on V)", "starting_structure": "a calculated one from the Alexandria database"}, "ground_state": {"method": "r²SCAN+U", "program": "our DFT code", "energy_above_hull_meV_per_atom": 91, "magnetic_order": "antiferromagnetic", "kind_of_order_is_decided_in_this_method": false}, "notes_on_the_results": {"notes": ["The remaining notes are on the crystal's structure and ground state.", "The magnetic order is undecided, since the lowest states are too close to rank with confidence.", "The gap depends on the order: in r²SCAN+U and on the same k-points, another state, with a net moment of 2.0 μB per formula unit, has a gap that is 0.22 eV narrower.", "The electrons with a U may settle in several states, and this is the lowest that a search found in this cell."]}, "run_times": {"this_property": ["Our DFT code, r²SCAN+U single point with density of states (18 atoms, 300 k-points, 1,296-point k-mesh for the density of states, spin-polarised): 77 s on 16 vCPUs (AMD EPYC)."]}}